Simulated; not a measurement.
{"formula": "Hg2TeO5", "space_group": "Pna2_1", "property": "orbital make-up of the electronic states", "method": {"name": "r²SCAN, with Löwdin's projections of the states", "program": "our DFT code", "known_error": "In our tests on 61 crystals, our DFT code and VASP agreed within 0.05 eV on a centre and 1 point on a share nine times in ten, but another choice of orbitals often changes a share by 10 to 60% of itself, and typically moves a centre by 0.1 eV, or by 0.3 for an early metal's d and 0.7 for a metal's p."}, "notes": ["Our DFT code projects the states on free atoms' orbitals, made orthogonal by Löwdin's method, and our own script averages over energy, so counts and shares are approximate.", "A shell's centre is the mean energy of the middle 80% of its filled states, over all its element's atoms, and its marks are the means around their 10% and 90% points. Its count includes its share of the bonds, so a formally empty shell has one too.", "What a shell has below the lowest energy that is counted, as in the 2s bands of N, O and F, is left out, so its count can be short.", "Energies are from the valence-band top, and states are counted down to −12 eV, or −17 for Hg 5d and Te 5s. A shell may have gaps between its marks, so its centre is a mean and needn't be a level. Weight in a distant band can pull a mark far out, and the centre too.", "The shares of the highest filled and the lowest empty state are means over any states that are degenerate with them. Those within 0.3 eV can differ, since a flatter band nearby can outweigh that state.", "These states are calculated without spin–orbit coupling, which would split Hg 5d and Te 5p."], "caution": "Some of these results are doubtful; see the notes after them.", "structure": {"cell": {"a": 7.379, "b": 5.918, "c": 10.005}, "sites": [["Hg", "4a", 0.0219, 0.2337, 0], ["Hg", "4a", 0.2334, 0.2216, 0.3398], ["Te", "4a", 0.1366, 0.7424, 0.1667], ["O", "4a", 0.0601, 0.0445, 0.217], ["O", "4a", 0.0935, 0.8433, 0.9836], ["O", "4a", 0.1151, 0.3702, 0.666], ["O", "4a", 0.1666, 0.6553, 0.3493], ["O", "4a", 0.216, 0.4566, 0.1052]], "relaxed_in": "r²SCAN", "starting_structure": "a measured one from the Crystallography Open Database"}, "values": {"filled_shells": {"Hg 5d": {"electrons_per_atom": 9.8, "centre_eV": -4.94, "lower_mark_eV": -6.2, "upper_mark_eV": -2.6}, "Te 5s": {"electrons_per_atom": 0.7, "centre_eV": -9.85, "lower_mark_eV": -10.7, "upper_mark_eV": -6.1}, "Te 5p": {"electrons_per_atom": 1.3, "centre_eV": -5.55, "lower_mark_eV": -7.7, "upper_mark_eV": -2.8}, "O 2p": {"electrons_per_atom": 5.1, "centre_eV": -2.68, "lower_mark_eV": -6.5, "upper_mark_eV": -0.5}}, "shares_within_0.3_eV_of_the_valence_band_top_percent": {"O 2p": 83, "Hg 5d": 13, "the rest": 3}, "shares_within_0.3_eV_of_the_conduction_band_bottom_percent": {"O 2p": 38, "Te 5s": 10, "Hg 5d": 9, "the rest": 43}, "shares_of_the_highest_filled_state_percent": {"O 2p": 82, "Hg 5d": 14, "the rest": 4}, "shares_of_the_lowest_empty_state_percent": {"O 2p": 40, "Hg 5d": 11, "Te 5s": 9, "the rest": 40}}, "ground_state": {"method": "r²SCAN", "program": "our DFT code", "energy_above_hull_meV_per_atom": 10, "magnetic_order": "none"}, "notes_on_the_results": {"notes": ["The rest of the states lies in shells that aren't named, such as most elements' outer s, or in no orbital, as between the atoms. At the conduction-band bottom it is so large that the named shells are a poor description. Most metals' empty p shells aren't projected on, so their neighbours' counts and shares take in part of that weight.", "The remaining notes are on the crystal's structure and ground state.", "At its size, the gap in r²SCAN is typically 20 to 40% too narrow, by our tests, and can be under half the real one."]}, "run_times": {"this_property": ["Our DFT code, r²SCAN single point with density of states (32 atoms, 60 k-points, 480-point k-mesh for the density of states): 2.6 min on 16 vCPUs (AMD EPYC)."]}}